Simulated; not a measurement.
{"formula": "Ca3Ag2Zn", "space_group": "P4/mmm", "property": "orbital make-up of the electronic states", "method": {"name": "r²SCAN, with Löwdin's projections of the states", "program": "our DFT code", "known_error": "In our tests on 61 crystals, our DFT code and VASP agreed within 0.05 eV on a centre and 1 point on a share nine times in ten, but another choice of orbitals often changes a share by 10 to 60% of itself, and typically moves a centre by 0.1 eV, or by 0.3 for an early metal's d and 0.7 for a metal's p."}, "notes": ["Our DFT code projects the states on free atoms' orbitals, made orthogonal by Löwdin's method, and our own script averages over energy, so counts and shares are approximate.", "A shell's centre is the mean energy of the middle 80% of its filled states, over all its element's atoms, and its marks are the means around their 10% and 90% points. Its count includes its share of the bonds, so a formally empty shell has one too.", "In our tests against measurement (in arXiv:1505.05245 and arXiv:2007.11150), r²SCAN put the d states of Zn and Cd 1.6 to 3.2 eV too high.", "Energies are from the Fermi level, and states are counted down to −12 eV, or −17 for Zn 3d. A shell may have gaps between its marks, so its centre is a mean and needn't be a level. Weight in a distant band can pull a mark far out, and the centre too.", "Densities of states are of both spins, and are converged to about 5%, except beside narrow peaks and in dips. Those at the Fermi level are averaged over about 0.1 eV, so beside a steep edge they take in its tail.", "The empty d shell of Ca is projected on for the shares, and not for the counts.", "The d shell of Ca is wide enough to take in part of the neighbours' states, so its weight at the Fermi level can be too high."], "caution": "Some of these results are doubtful; see the notes after them.", "values": {"filled_shells": {"Ag 4d": {"electrons_per_atom": 9.9, "centre_eV": -5.01, "lower_mark_eV": -5.3, "upper_mark_eV": -4.7}, "Zn 3d": {"electrons_per_atom": 10.0, "centre_eV": -7.19, "lower_mark_eV": -7.3, "upper_mark_eV": -7.1}}, "states_at_the_fermi_level_per_eV_per_atom": 0.79, "mean_states_per_eV_per_atom_in_ranges_from_the_fermi_level": {"−1.5 to 0 eV": 0.42, "−0.3 to 0 eV": 0.72, "0 to 0.3 eV": 0.69, "0 to 1.5 eV": 0.57}, "shares_at_the_fermi_level_percent": {"Ca 3d": 53, "Ag 4d": 1, "the rest": 46}, "states_at_the_fermi_level_per_eV_per_atom_of_its_element": {"Ca 3d": 0.84, "Ag 4d": 0.032, "Zn 3d": 0.007}}, "structure": {"cell": {"a": 3.669, "c": 11.05}, "sites": [["Ca", "1a", 0, 0, 0], ["Ca", "2g", 0, 0, 0.3366], ["Ag", "2h", 0.5, 0.5, 0.1681], ["Zn", "1d", 0.5, 0.5, 0.5]], "relaxed_in": "r²SCAN", "starting_structure": "a calculated one from the Alexandria database"}, "ground_state": {"method": "r²SCAN", "program": "our DFT code", "energy_above_hull_meV_per_atom": 37, "magnetic_order": "none"}, "notes_on_the_results": {"notes": ["Within 1.5 eV of the Fermi level the density of states, per eV and atom and averaged over about 0.1 eV, is highest (0.80) at −0.05 eV. Within 1.5 eV of the Fermi level it is lowest (0.26) at the lower end of that range.", "The rest of the states lies in shells that aren't named, such as most elements' outer s, or in no orbital, as between the atoms. At the Fermi level it is so large that the named shells are a poor description. Most metals' empty p shells aren't projected on, so their neighbours' counts and shares take in part of that weight."]}, "run_times": {"this_property": ["Our DFT code, r²SCAN single point with density of states, 2 runs (6 atoms, 400 k-points, 1,944-point k-mesh for the density of states): 38 s each on 4 vCPUs (AMD EPYC).", "Of these, the runs added for the analysis of the shells (methods run: r²SCAN) used 2.5 vCPU-minutes.", "Of these, the runs added for the analysis of the Fermi level (methods run: r²SCAN) used 2.5 vCPU-minutes.", "A calculation may also rest on runs that weren't added for it."]}}